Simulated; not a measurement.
{"formula": "BaFeRhAs2", "space_group": "I-4m2", "property": "electric field gradients and quadrupole couplings", "method": {"name": "r²SCAN", "program": "dft", "known_error": "In our tests on 74 crystals, none a known magnet or with a U, 83 quadrupole couplings lay typically 10% from the measured ones, but small ones can be far off, and in four salts with nearly degenerate d orbitals Fe's Mössbauer splittings were mostly 1.6 to 3 times too large."}, "notes": ["The gradients are for atoms at rest. Vzz is the tensor's principal value of largest size. A coupling is the size of eQVzz/h, for the isotope's tabulated quadrupole moment Q (Stone, IAEA, INDC(NDS)-0833, 2021).", "The gradients are those of the magnetic state, whose order, uneven filling of the orbitals or slight distortion can give a site a gradient or an asymmetry that the structure's symmetry forbids. Where it makes a site's atoms differ, the largest is given. An NQR line leaves out the hyperfine field of that order, which would split it.", "The remaining notes are on the crystal's structure and ground state.", "r²SCAN puts the magnetic metals Cr, Fe and Co too low in energy beside many of their compounds, so one that has been made can seem unstable, most of all where that element is among its competing phases.", "r²SCAN can give a metal moments that are too large, or that the real one lacks, and can choose the wrong order."], "caution": "Some of these results are doubtful; see the notes after them.", "values": {"sites": {"Ba": {"Vzz_1e21_V_per_m2": -6.88, "asymmetry": 0.01, "isotope": "137Ba", "quadrupole_coupling_size_MHz": 39.3, "highest_NQR_line_MHz": 19.6}, "Fe": {"Vzz_1e21_V_per_m2": 1.6, "asymmetry": 0.82}, "Rh": {"Vzz_1e21_V_per_m2": 2.48, "asymmetry": 0.44}, "As": {"Vzz_1e21_V_per_m2": -3.99, "asymmetry": 0.56, "Vzz_axis": "at right angles to c", "isotope": "75As", "quadrupole_coupling_size_MHz": 30.0, "highest_NQR_line_MHz": 15.8}}}, "structure": {"cell": {"a": 4.113, "c": 12.673}, "sites": [["Ba", "2a", 0, 0, 0], ["Fe", "2c", 0, 0.5, 0.25], ["Rh", "2d", 0, 0.5, 0.75], ["As", "4e", 0, 0, 0.3526]], "relaxed_in": "r²SCAN", "starting_structure": "a calculated one, made by putting other elements into a structure from the Materials Project or the Crystallography Open Database and relaxing it with the learned potential PET-OMat"}, "ground_state": {"method": "r²SCAN", "program": "dft", "energy_above_hull_meV_per_atom": 39, "magnetic_order": "antiferromagnetic"}, "notes_on_the_results": {"notes": ["By Löwdin's projections, As's p orbital along the axis of Vzz holds 1.32 electrons, and the two across it 1.24 each on average. These counts move charge from anions to cations, so they compare only between sites with like neighbours, and to about 0.03 electron. In our tests an imbalance of under 0.2 electron followed the gradient poorly.", "At Ba, Fe and Rh, a coarser mesh of k-points may change the gradient by up to a quarter, or by 0.04 × 10²¹ V/m² where it is small.", "Where the asymmetry is near 1, Vzz's sign and axis say little.", "The remaining notes are on the crystal's structure and ground state.", "In its magnetic order, a distortion strains the crystal by up to 0.7%, which is averaged out in the structure that is given."]}, "run_times": {"this_property": ["r²SCAN single point with electric field gradients, 2 runs (10 atoms, spin-polarised): 2.2 min (900 k-points) and 4.0 min (1,890 k-points) on 16 vCPUs (AMD EPYC).", "r²SCAN single point (10 atoms, 400 k-points, spin-polarised): 1.8 min on 16 vCPUs (AMD EPYC).", "Together these used 2.1 vCPU-hours."]}}